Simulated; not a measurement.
{"formula": "Sr6AgIn5", "space_group": "Cmmm", "property": "Bader charges", "method": {"name": "r²SCAN, with Bader's analysis of the density", "program": "our DFT code", "known_error": "In our tests on over 100 crystals, our DFT code's and VASP's mean charges of an element differed by 0.01 e in the median, and by about 0.3 e at most, in perchlorates, where our DFT code's match a calculation with all the electrons."}, "notes": ["Sites are numbered by element in the order of the structure's list, and are given only where an element's atoms differ by 0.05 e or more.", "A Bader charge is not an oxidation state: in a salt it's usually smaller, and in an alloy it also counts how the atoms share the space.", "Our own script averages the atoms' charges, and gives any maximum of the density on a bond between two like atoms of a non-metal or metalloid to those atoms.", "Electrons between the atoms, as in an electride, count as an atom's unless the density has a maximum there."], "structure": {"cell": {"a": 5.65, "b": 16.979, "c": 8.212}, "sites": [["Sr", "4k", 0, 0, 0.2436], ["Sr", "8n", 0, 0.3375, 0.249], ["Ag", "2b", 0.5, 0, 0], ["In", "2c", 0.5, 0, 0.5], ["In", "4i", 0, 0.1746, 0], ["In", "4j", 0, 0.1688, 0.5]], "relaxed_in": "r²SCAN", "starting_structure": "a calculated one from the Alexandria database"}, "values": {"mean_charges_e": {"Sr": 1.28, "Ag": -1.22, "In": -1.29}, "charges_of_unlike_sites_e": {"In1": -1.4, "In2": -1.28, "In3": -1.25}, "mean_basin_volumes_Å3": {"Sr": 21.9, "Ag": 39.6, "In": 44.6}}, "ground_state": {"method": "r²SCAN", "program": "our DFT code", "energy_above_hull_meV_per_atom": 33, "magnetic_order": "none"}, "run_times": {"this_property": ["Our DFT code, r²SCAN single point with Bader charges (12 atoms, 216 k-points): 13 s on 16 vCPUs (AMD EPYC)."]}}